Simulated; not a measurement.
{"formula": "Sr2PdAu", "space_group": "P2_1/m", "property": "electric field gradients and quadrupole couplings", "method": {"name": "r²SCAN", "program": "our DFT code", "known_error": "These runs use's own PAW data, which differ from the ground state's."}, "notes": ["The gradients are for atoms at rest. Vzz is the tensor's principal value of largest size. A coupling is the size of eQVzz/h, for the isotope's tabulated quadrupole moment Q (Stone, IAEA, INDC(NDS)-0833, 2021). A site's number counts its element's sites in the structure's order.", "Spin–orbit coupling is left out, which can move the gradients at and beside Au. In our tests it moved some heavy elements' by next to nothing, and Bi's in Bi₂Se₃ by over half."], "caution": "Some of these results are doubtful; see the notes after them.", "values": {"sites": {"Sr1": {"Vzz_1e21_V_per_m2": -1.34, "asymmetry": 0.21, "isotope": "87Sr", "quadrupole_coupling_size_MHz": 9.89, "highest_NQR_line_MHz": 1.64}, "Sr2": {"Vzz_1e21_V_per_m2": -1.48, "asymmetry": 0.4, "isotope": "87Sr", "quadrupole_coupling_size_MHz": 10.9, "highest_NQR_line_MHz": 1.8}, "Pd": {"Vzz_1e21_V_per_m2": 4.65, "asymmetry": 0.57, "isotope": "105Pd", "quadrupole_coupling_size_MHz": 74.2, "highest_NQR_line_MHz": 21.1}, "Au": {"Vzz_1e21_V_per_m2": 18.3, "asymmetry": 0.44, "Vzz_axis": "along c", "isotope": "197Au", "quadrupole_coupling_size_MHz": 241, "highest_NQR_line_MHz": 125}}}, "structure": {"cell": {"a": 6.139, "b": 4.607, "c": 8.57, "beta": 110.42}, "sites": [["Sr", "2e", 0.2202, 0.25, 0.4326], ["Sr", "2e", 0.2242, 0.25, 0.9288], ["Pd", "2e", 0.6431, 0.25, 0.285], ["Au", "2e", 0.6494, 0.25, 0.7864]], "relaxed_in": "r²SCAN", "starting_structure": "a calculated one from the Alexandria database"}, "ground_state": {"method": "r²SCAN", "program": "our DFT code", "energy_above_hull_meV_per_atom": 0, "magnetic_order": "none"}, "notes_on_the_results": {"notes": ["By Löwdin's projections in our DFT code, Au's d orbitals hold 9.70 electrons, and dxy + dx²−y² − (dxz + dyz)/2 − dz² is −0.01, with z along the axis of Vzz. These counts move charge from anions to cations, so they compare only between sites with like neighbours, and to about 0.03 electron. A positive imbalance makes Vzz more positive, but uneven p orbitals, which aren't counted, often outweigh it.", "The gradient at Pd is what is left of large parts that cancel. In our repeats of gradients over 0.3 × 10²¹ V/m² that passed our other checks, our DFT code's and VASP's sizes differed by over a quarter at 3 of 36 sites of Pd.", "The gradient at Au is less sure than the known error says. Those of linear gold(I) were 11 to 38% too small, and those of square-planar gold(III) up to 1.9 mm/s off, most of all where the measured one is near zero.", "At Sr1, Sr2 and Pd, a coarser mesh of k-points may change the gradient by up to a quarter, or by 0.04 × 10²¹ V/m² where it is small."]}, "run_times": {"this_property": ["Our DFT code, r²SCAN single point with electric field gradients (8 atoms, 1,728 k-points): 1.8 min on 16 vCPUs (Intel Xeon).", "Our DFT code, r²SCAN single point with electric field gradients on a coarser k-mesh as a check (8 atoms, 880 k-points): 3.8 min on 4 vCPUs (Intel Xeon).", "Our DFT code, r²SCAN single point (8 atoms, 378 k-points): 13 s on 16 vCPUs (AMD EPYC).", "Together these used 47 vCPU-minutes."]}}